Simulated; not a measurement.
{"formula": "ZnGa2S4", "space_group": "P-42m", "property": "point defect", "of": {"defect": "S on Zn's site"}, "method": {"name": "r²SCAN supercell at one k-point, searched from several starting structures in PBEsol, corrected for its size, and set against HSE06's band edges", "program": "VASP 6.6.1, with our DFT code for the band edges and the permittivity, and pydefect 0.10.1 for the correction"}, "notes": ["Charges from +4 to −2 were calculated, in a supercell of 56 atoms whose images lie 10.8 Å apart. There, at one mean-value k-point, away from Γ, VASP relaxed 27 defect structures with PBEsol, and then, with r²SCAN, the best at each charge that the defect held. A relaxation stops, often at its first step in the second functional, once it is predicted to gain under 4 meV more in the first or 8 meV in the second, and that gain is counted. One that runs out of steps may have up to 50 meV left. The size correction (after Kumagai and Oba) uses a static permittivity of 8.5 to 9.1 by axis.", "The remaining notes are on the crystal's structure and ground state.", "A real form can lie above another if it is made at high pressure or temperature. DFT can also misrank two forms, as r²SCAN puts rutile above anatase, and hcp Co above bcc.", "The gap in r²SCAN is typically 20 to 30% too narrow, by our tests."], "caution": "Some of these results are doubtful; see the notes after them.", "values": {"host_band_gap_eV": 3.17, "stable_charges": [3, 1, 0, -2], "further_charges_may_be_stable": true, "transition_levels": [{"charges": "+3/+1", "above_valence_band_eV": 0.23, "below_conduction_band_eV": 2.94}, {"charges": "+1/0", "above_valence_band_eV": 0.9, "below_conduction_band_eV": 2.28}, {"charges": "0/-2", "above_valence_band_eV": 2.24, "below_conduction_band_eV": 0.94}], "formation_energy_with_fermi_level_at_valence_band_top_eV": {"+4": 1.03, "+3": 0.48, "+1": 0.95, "0": 1.84, "-1": 4.12, "-2": 6.32}, "formation_energy_with_fermi_level_in_mid_gap_eV": 1.84, "growth_for_these_energies": {"favours_the_defect": "most", "chemical_potentials_from_elements_at_0_K_eV": {"S": 0.0, "Zn": -2.11}, "in_equilibrium_with": ["elemental S", "solid Ga₂S₃ from the Materials Project"]}, "opposite_growth": {"chemical_potentials_from_elements_at_0_K_eV": {"S": -1.1, "Zn": -0.86}, "in_equilibrium_with": ["solid ZnS from the Materials Project", "solid GaS from the Materials Project"], "adds_to_formation_energy_eV": 2.35}, "unpaired_electrons": {"+3": 1, "+1": 1, "0": 0, "-2": 0}, "capture_of_a_carrier": {"charge_before": -2, "captures": "hole", "zero_phonon_line_eV": 2.2, "relaxation_energy_eV": 0.55, "mean_phonon_energy_meV": 25, "huang_rhys_factor": null, "classical_barrier_to_nonradiative_capture_eV": 1.23, "emission_peak_if_radiative_eV": 1.65, "emission_width_at_300_K_eV": 0.41}}, "structure": {"cell": {"a": 5.191, "c": 5.387}, "sites": [["Zn", "1a", 0, 0, 0], ["Ga", "2f", 0.5, 0, 0.5], ["S", "4n", 0.2621, 0.2621, 0.2453]], "relaxed_in": "r²SCAN", "starting_structure": "a calculated one from the Materials Project"}, "ground_state": {"method": "r²SCAN", "program": "our DFT code", "energy_above_hull_meV_per_atom": 9, "magnetic_order": "none"}, "notes_on_the_results": {"notes": ["Aligned by the mean electrostatic potential, HSE06's valence-band top lies 0.42 eV below r²SCAN's, and its conduction-band bottom 0.21 eV above r²SCAN's, whose gap is 2.55 eV with the supercell's settings. Unless it is said below, a deep level stays put while those edges move, so its depth changes by that edge's shift.", "The level (+3/+1) takes more than one electron at once, but there the charge +2 lies 0.02 eV higher, so near that a negative U isn't shown. The level (0/−2) takes more than one electron at once, but there the charge −1 lies 0.04 eV higher, so near that a negative U isn't shown.", "At a charge of +3, with one unpaired electron and 76% of the atoms' spin on two S, it has 2 S at 2.07 Å, where Zn had 4 S at 2.33 Å (of which 2 S are now 2.86 to 3.25 Å away), and lies 0.4 Å off the site, and one S atom has moved 0.8 Å away from the defect's site, and two S have formed a bond of 2.12 Å. At a charge of +1, with one unpaired electron and 73% of the atoms' spin on three S, it has 2 S at 2.08 Å, where Zn had 4 S at 2.33 Å (of which 2 S are now 2.95 Å away), and lies 0.6 Å off the site. At a charge of 0, it has 2 S at 2.10 Å, where Zn had 4 S at 2.33 Å (of which 2 S are now 2.83 to 3.18 Å away), and lies 0.8 Å off the site. At a charge of −2, it has 1 S at 2.08 Å and 1 Ga at 2.28 Å, where Zn had 4 S at 2.33 Å (of which 3 S are now 2.78 to 3.37 Å away), and lies 1.5 Å off the site, and one S atom has moved 0.9 Å away from the defect's site.", "At a charge of −2 the defect can capture a hole from the valence-band top, which frees 2.20 eV. The atoms then move, by 9.6 amu^½ Å in mass-weighted distance, and give 0.55 eV to phonons, so the emission peaks at 1.65 eV. Of that relaxation, 0.09 eV is the correction for the cell's size, mostly for the ions' polarisation beyond it. The motion and its forces are only those within the cell. By the forces that set off that motion, the phonons' mean energy is 25 meV, and so the Huang–Rhys factor is 22. That makes the band 0.27 eV wide at half its height in the cold, and 0.41 eV at 300 K. The two states' parabolas cross 1.2 eV up, which is the classical barrier to capture without light. Any error in HSE06's gap passes into these energies. This capture is at the level (−1/−2), 2.20 eV above the valence-band top and 0.98 eV below the conduction-band bottom. That isn't among the levels above, since the state at a charge of −1 misses being stable by 0.04 eV where it comes nearest. In that state, with one unpaired electron and 71% of the atoms' spin on two S, it has 2 S at 2.14 to 2.41 Å, where Zn had 4 S at 2.33 Å (of which 2 S are now 3.03 to 3.17 Å away), and lies 1.0 Å off the site. Stiff modes rule the phonons' mean energy, and far softer ones the atoms' motion, so that Huang–Rhys factor can't be trusted. In our tests in GaN, this method's emission peaks were 0.15 to 0.9 eV too low.", "That near the valence-band top, and at so high a charge, (+3/+1) may not lie in the gap at all, given the error of the correction for the cell's size.", "These numbers aren't settled, and are only for information. With the Fermi level at the valence-band top, the formation energy came out at 0.74 eV at a charge of +2.", "With the Fermi level less than 0.02 eV below the conduction-band bottom its energy is below zero, so it would form until it had pushed the Fermi level back.", "At a charge of +4, where it isn't stable, the last carriers may be the band's own, which only so small a cell holds near the defect. The size correction reaches 3.0 eV, so the energy at a charge of +4 and +3 is less sure. The level (+3/+1) lies inside r²SCAN's own valence band, and would leave the gap if it moved with that edge to HSE06's. Only the nearest neighbours are listed, so longer bonds may be left out. HSE06 often makes so wide a gap too narrow, by a few tenths of an eV or, in the widest, by over 2 eV, so levels may lie further from one edge or both than is given, and one just inside the true gap may be missed. The edges' error also passes into the formation energies of charged states, and of those with a shallow or localised carrier.", "The remaining notes are on the crystal's structure and ground state.", "The crystal lies 9 meV per atom above another structure of this formula, one from the Materials Project in space group I-4."], "on_the_method": {"known_error": "This sort of defect wasn't checked systematically, but donors' levels deeper than 0.1 eV were 0.4 eV from measured ones on average, and anion vacancies' 0.6 eV; formation energies were 0.5 eV off for Schottky and Frenkel pairs, nearly all in halides, and a like calculation of neutral oxygen vacancies was 0.8 eV off."}}, "run_times": {"this_property": ["Our DFT code, r²SCAN single point (7 atoms, 54 k-points): 8 s on 4 vCPUs (Intel Xeon).", "Our DFT code, HSE06 single point with band energies, 2 runs (7 atoms, 54 k-points): 19 s (bands at 1 k-point) and 43 s (bands at 4 k-points) on 16 vCPUs (Intel Xeon).", "Our DFT code, r²SCAN single point with band energies (7 atoms, 128 k-points, bands at 4 k-points): 9 s on 4 vCPUs (Intel Xeon).", "Our DFT code, r²SCAN DFPT Γ-point phonons, permittivity and Born charges with their ground state (7 atoms, 96 k-points, further k-points of its own for the field's response): 44 s on 4 vCPUs (AMD EPYC 9R45).", "pydefect, finite-size charge corrections, 30 runs: 2 to 3 s each on 4 vCPUs, summing to 68 s.", "Its runs, timed or not, include those on the perfect crystal, and any on an element, but not those behind its hull of competing phases."]}}